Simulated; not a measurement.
{"formula": "KNa2SbF6", "space_group": "R3", "property": "electric field gradients and quadrupole couplings", "method": {"name": "r²SCAN", "program": "dft", "known_error": "In our tests on 74 crystals, 83 quadrupole couplings of various elements lay typically 10% from the measured ones, and within 25% four times in five, though small ones can be far off."}, "notes": ["The gradients are for atoms at rest. Vzz is the tensor's principal value of largest size. A coupling is the size of eQVzz/h, for the isotope's tabulated quadrupole moment Q (Stone, IAEA, INDC(NDS)-0833, 2021). A site's number counts its element's sites in the structure's order.", "Spin–orbit coupling is left out, which can move the gradients at and beside Sb. In our tests it moved some heavy elements' by next to nothing, and Bi's in Bi₂Se₃ by over half.", "The remaining notes are on the crystal's structure and ground state.", "The gap of a halide in r²SCAN is typically 25 to 35% too narrow, by our tests."], "structure": {"cell": {"a": 6.116, "c": 14.17}, "sites": [["K", "3a", 0, 0, 0], ["Na", "3a", 0, 0, 0.2313], ["Na", "3a", 0, 0, 0.7433], ["Sb", "3a", 0, 0, 0.515], ["F", "9b", 0.0382, 0.3394, 0.8123], ["F", "9b", 0.1055, 0.6971, 0.2812]], "relaxed_in": "r²SCAN", "starting_structure": "a calculated one from the Alexandria database"}, "values": {"sites": {"K": {"Vzz_1e21_V_per_m2": 0.86, "asymmetry": 0.0, "isotope": "39K", "quadrupole_coupling_size_MHz": 1.26, "highest_NQR_line_MHz": 0.629}, "Na1": {"Vzz_1e21_V_per_m2": 1.31, "asymmetry": 0.0, "isotope": "23Na", "quadrupole_coupling_size_MHz": 3.28, "highest_NQR_line_MHz": 1.64}, "Na2": {"Vzz_1e21_V_per_m2": 0.26, "asymmetry": 0.0, "isotope": "23Na", "quadrupole_coupling_size_MHz": 0.665, "highest_NQR_line_MHz": 0.333}, "Sb": {"Vzz_1e21_V_per_m2": -23.4, "asymmetry": 0.0, "Vzz_axis": "along c", "isotope": "121Sb", "quadrupole_coupling_size_MHz": 308, "highest_NQR_line_MHz": 92.3}, "F1": {"Vzz_1e21_V_per_m2": 4.08, "asymmetry": 0.37}, "F2": {"Vzz_1e21_V_per_m2": 10.2, "asymmetry": 0.09}}}, "ground_state": {"method": "r²SCAN", "program": "dft", "energy_above_hull_meV_per_atom": 35, "magnetic_order": "none"}, "notes_on_the_results": {"notes": ["By Löwdin's projections, Sb's p orbital along the axis of Vzz holds 0.63 electrons, and the two across it 0.45 each on average. These counts move charge from anions to cations, so they compare only between sites with like neighbours, and to about 0.03 electron. In our tests an imbalance of under 0.2 electron followed the gradient poorly."]}, "run_times": {"this_property": ["r²SCAN single point with electric field gradients (10 atoms, 7×7×7 k-mesh): 27 s on 4 vCPUs (Intel Xeon).", "r²SCAN single point (10 atoms, 7×7×7 k-mesh): 28 s on 4 vCPUs (Intel Xeon).", "Together these used 3.7 vCPU-minutes."]}}